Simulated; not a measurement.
{"formula": "MgCdTe2", "space_group": "P-4m2", "property": "point defect", "of": {"defect": "interstitial Te"}, "method": {"name": "r²SCAN+rVV10 supercell at one k-point, searched from several starting structures in PBEsol, corrected for its size, and set against HSE06's band edges", "program": "VASP 6.6.1, with our DFT code for the band edges and the permittivity, and pydefect 0.10.1 for the correction", "known_error": "This sort of defect wasn't checked systematically, but donors' levels deeper than 0.1 eV were 0.4 eV from measured ones on average, and anion vacancies' 0.6 eV; formation energies were 0.5 eV off for Schottky and Frenkel pairs, nearly all in halides, and a like calculation of neutral oxygen vacancies was 0.8 eV off."}, "notes": ["Charges from +2 to −2 were calculated, in a supercell of 48 atoms whose images lie 12.1 Å apart. There, at one mean-value k-point, away from Γ, VASP relaxed 16 defect structures with PBEsol, and then, with r²SCAN+rVV10, the best at each charge that the defect held. A relaxation stops, often at its first step in the second functional, once it is predicted to gain under 4 meV more in the first or 8 meV in the second, and that gain is counted. One that runs out of steps may have up to 50 meV left. The size correction (after Kumagai and Oba) uses a static permittivity of 8.6 to 8.7 by axis.", "The remaining notes are on the crystal's structure and ground state.", "The gap in r²SCAN+rVV10 is typically 20 to 30% too narrow, by our tests.", "With spin–orbit coupling a gap in r²SCAN+rVV10 is usually too narrow, so it needn't be nearer the real one than the gap without."], "caution": "Some of these results are doubtful; see the notes after them.", "structure": {"cell": {"a": 4.589, "c": 6.454}, "sites": [["Mg", "1a", 0, 0, 0], ["Cd", "1c", 0.5, 0.5, 0.5], ["Te", "2g", 0, 0.5, 0.2445]], "relaxed_in": "r²SCAN+rVV10", "starting_structure": "a calculated one from the Materials Project"}, "values": {"host_band_gap_eV": 2.37, "stable_charges": [2, 1, 0], "transition_levels": [{"charges": "+2/+1", "above_valence_band_eV": 0.13, "below_conduction_band_eV": 2.24}, {"charges": "+1/0", "above_valence_band_eV": 0.36, "below_conduction_band_eV": 2.01}], "formation_energy_with_fermi_level_at_valence_band_top_eV": {"+2": 1.13, "+1": 1.26, "0": 1.62, "-1": 4.38, "-2": 6.6}, "formation_energy_with_fermi_level_in_mid_gap_eV": 1.62, "growth_for_these_energies": {"favours_the_defect": "most", "chemical_potentials_from_elements_at_0_K_eV": {"Te": -0.09}, "in_equilibrium_with": ["solid MgTe from the Materials Project", "solid MgTe₂ from the Materials Project"]}, "opposite_growth": {"chemical_potentials_from_elements_at_0_K_eV": {"Te": -1.03}, "in_equilibrium_with": ["elemental Cd", "solid CdTe from the Materials Project"], "adds_to_formation_energy_eV": 0.95}, "unpaired_electrons": {"+2": 0, "+1": 1, "0": 0}, "capture_of_a_carrier": {"charge_before": 1, "captures": "electron", "zero_phonon_line_eV": 2.01, "relaxation_energy_eV": 0.26, "mean_phonon_energy_meV": 21, "huang_rhys_factor": 12.5, "classical_barrier_to_nonradiative_capture_eV": 2.99, "emission_peak_if_radiative_eV": 1.75, "emission_width_at_300_K_eV": 0.28}}, "ground_state": {"method": "r²SCAN+rVV10", "program": "our DFT code", "energy_above_hull_meV_per_atom": 3, "magnetic_order": "none"}, "notes_on_the_results": {"notes": ["Aligned by the mean electrostatic potential, HSE06's valence-band top lies 0.25 eV below r²SCAN+rVV10's, and its conduction-band bottom 0.12 eV above r²SCAN+rVV10's, whose gap is 2.00 eV with the supercell's settings. These values leave out spin–orbit coupling, which narrows the ground state's gap by 0.25 eV. Unless it is said below, a deep level stays put while those edges move, so its depth changes by that edge's shift.", "No negative state was found to be stable in the gap (though the crossing (0/−2) lies only 0.12 eV inside the conduction band).", "At a charge of 0, it has 1 Cd at 2.77 Å, 2 Te at 2.79 to 3.37 Å and 2 Mg at 2.91 Å, and one Te atom has moved 1.4 Å away from it. At a charge of +1, with one unpaired electron and 58% of the atoms' spin on two Te, it has 1 Te at 2.74 Å, 1 Cd at 2.85 Å and 2 Mg at 3.00 Å, and one Te atom has moved 1.4 Å away from it. At a charge of +2, it has 3 Te at 2.83 to 3.26 Å and 1 Mg at 2.89 Å, and one Mg atom has moved 2.0 Å away from it.", "At a charge of −2 it or the atoms near it can rearrange, but the best such structure that was found misses being stable by 0.25 eV where it comes nearest: it has 2 Mg at 2.87 to 2.90 Å, 4 Cd at 2.93 to 2.98 Å and 4 Te at 3.42 to 3.45 Å.", "These energies put the crystal 3 meV per atom above its competing phases of other formulas, which is within the functional's error, so it is taken as level with them, which narrows the chemical potentials' range or fixes them. From its element at 0 K, whatever else that would form, it costs 0.09 eV less.", "At a charge of +1 the defect can capture an electron from the conduction-band bottom, which frees 2.01 eV. The atoms then move, by 3.7 amu^½ Å in mass-weighted distance, and give 0.26 eV to phonons, so the emission peaks at 1.75 eV. Of that relaxation, 0.08 eV is the correction for the cell's size, mostly for the ions' polarisation beyond it. The motion and its forces are only those within the cell. By the forces that set off that motion, the phonons' mean energy is 21 meV, and so the Huang–Rhys factor is 12. That makes the band 0.17 eV wide at half its height in the cold, and 0.28 eV at 300 K. The two states' parabolas cross 3.0 eV up, which is the classical barrier to capture without light. Any error in HSE06's gap passes into these energies. Stiff modes rule the phonons' mean energy, so the Huang–Rhys factor is a lower bound. In our tests in GaN, this method's emission peaks were 0.15 to 0.9 eV too low.", "That near the valence-band top, and at so high a charge, (+2/+1) may not lie in the gap at all, given the error of the correction for the cell's size. Not every starting structure settled in the search for a distortion that traps a hole at a charge of −2, so a lower state at a charge of −1 may have been missed.", "These further numbers aren't settled. At a charge of −1 the search for a trapped hole found one that is bound by 2.37 eV, but without the hole that structure relaxes in PBEsol to 0.31 eV below the counted one at −2.", "The level (+2/+1) lies inside r²SCAN's own valence band, and would leave the gap if it moved with that edge to HSE06's. The charge +1 is stable by only 0.11 eV, which is within this method's error, so it may not be stable at all. Each charge's spin was chosen at a k-point that splits degenerate levels, and in PBEsol unless another came close there, so a higher one may be the true one. Only its likeliest places were calculated, so a lower one may have been missed. At a charge of +2 it has pushed one Mg so far that it may have taken that atom's site, and left that atom as the interstitial. The two may then cost less apart. Only the nearest neighbours are listed, so longer bonds may be left out."]}, "run_times": {"this_property": ["Our DFT code, r²SCAN single point, 2 runs (4 atoms): 6 s (64 k-points) and 6 s (256 k-points) on 4 vCPUs (AMD EPYC).", "Our DFT code, r²SCAN single point with band energies, 3 runs (4 atoms): from 4 s (245 k-points, bands at 4 k-points) to 9 s (64 k-points, bands at 66 k-points) on 4 vCPUs, summing to 19 s.", "Our DFT code, HSE06 single point with band energies (4 atoms, 64 k-points, bands at 1 k-point): 11 s on 16 vCPUs (AMD EPYC).", "Our DFT code, r²SCAN DFPT Γ-point phonons, permittivity and Born charges with their ground state (4 atoms, 108 k-points, further k-points of its own for the field's response): 1.9 min on 4 vCPUs (Intel Xeon Platinum 8259CL).", "pydefect, finite-size charge corrections, 27 runs: 1 to 5 s each on 4 vCPUs, summing to 65 s.", "Its runs, timed or not, include those on the perfect crystal, and any on an element, but not those behind its hull of competing phases."]}}